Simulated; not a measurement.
{"formula": "Mn2Ni9Zn", "space_group": "P4/mmm", "property": "Bader charges", "method": {"name": "r²SCAN, with Bader's analysis of the density", "program": "our DFT code", "known_error": "In our tests on over 100 crystals, our DFT code's and VASP's mean charges of an element differed by 0.01 e in the median, and by about 0.3 e at most, in perchlorates, where our DFT code's match a calculation with all the electrons."}, "notes": ["Sites are numbered by element in the order of the structure's list, and are given only where an element's atoms differ by 0.05 e or more.", "A Bader charge is not an oxidation state: in a salt it's usually smaller, and in an alloy it also counts how the atoms share the space.", "Our own script averages the atoms' charges, and gives any maximum of the density on a bond between two like atoms of a non-metal or metalloid to those atoms.", "Electrons between the atoms, as in an electride, count as an atom's unless the density has a maximum there.", "The remaining notes are on the crystal's structure and ground state.", "r²SCAN can give a metal moments that are too large, or that the real one lacks, and can choose the wrong order."], "structure": {"cell": {"a": 3.549, "c": 10.574}, "sites": [["Mn", "2g", 0, 0, 0.332], ["Ni", "1c", 0.5, 0.5, 0], ["Ni", "2e", 0, 0.5, 0.5], ["Ni", "2h", 0.5, 0.5, 0.3324], ["Ni", "4i", 0, 0.5, 0.1655], ["Zn", "1a", 0, 0, 0]], "relaxed_in": "r²SCAN", "starting_structure": "a calculated one from the Alexandria database"}, "values": {"mean_charges_e": {"Mn": 0.69, "Ni": -0.19, "Zn": 0.31}, "charges_of_unlike_sites_e": {"Ni1": -0.11, "Ni2": -0.22, "Ni3": -0.22, "Ni4": -0.17}, "mean_basin_volumes_Å3": {"Mn": 10.0, "Ni": 11.4, "Zn": 10.4}}, "ground_state": {"method": "r²SCAN", "program": "our DFT code", "energy_above_hull_meV_per_atom": 9, "magnetic_order": "ferromagnetic"}, "run_times": {"this_property": ["Our DFT code, r²SCAN single point with Bader charges (12 atoms, 726 k-points, spin-polarised): 36 s on 16 vCPUs (AMD EPYC)."]}}